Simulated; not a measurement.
{"formula": "NaPuO2", "space_group": "C2/c", "property": "orbital make-up of the electronic states", "method": {"name": "r²SCAN+U (U = 1 eV on Pu), with Löwdin's projections of the states", "program": "dft", "known_error": "We haven't tested it with a U on an f shell, and without a U another choice of orbitals often changes a share by 10 to 60% of itself, and typically moves a centre by 0.1 eV, or by 0.3 for an early metal's d and 0.7 for a metal's p."}, "notes": ["The DFT code projects the states on free atoms' orbitals, made orthogonal by Löwdin's method, and our own script averages over energy, so counts and shares are approximate.", "A shell's centre is the mean energy of the middle 80% of its filled states, over all its element's atoms, and its marks are the means around their 10% and 90% points. Its count includes its share of the bonds, so a formally empty shell has one too.", "What a shell has below the lowest energy that is counted, as in the 2s bands of N, O and F, is left out, so its count can be short.", "Energies are from the valence-band top, and states are counted down to −12 eV. A shell may have gaps between its marks, so its centre is a mean and needn't be a level. Weight in a distant band can pull a mark far out, and the centre too.", "The U lowers the filled states of the shell that it acts on and raises the empty ones, so these figures depend on its size.", "In reality the 5f states of Pu are much changed by spin–orbit coupling and by correlation, which are left out, so their figures are only a rough guide.", "The shares of the highest filled and the lowest empty state are means over any states that are degenerate with them. Those within 0.3 eV can differ, since a flatter band nearby can outweigh that state.", "The d shell of Pu is wide enough to take in part of the neighbours' states, so its weight in the filled states can be too high.", "The remaining notes are on the crystal's structure and ground state.", "With spin–orbit coupling a gap in r²SCAN+U is usually too narrow, so it needn't be nearer the real one than the gap without.", "r²SCAN+U can choose the wrong magnetic order, or give one to a crystal that really has none."], "caution": "Some of these results are doubtful; see the notes after them.", "values": {"filled_shells": {"Pu 6d": {"electrons_per_atom": 1.3, "centre_eV": -4.65, "lower_mark_eV": -5.4, "upper_mark_eV": -3.0}, "Pu 5f": {"electrons_per_atom": 5.3, "centre_eV": -0.9, "lower_mark_eV": -3.1, "upper_mark_eV": -0.3}, "O 2p": {"electrons_per_atom": 4.9, "centre_eV": -4.17, "lower_mark_eV": -5.2, "upper_mark_eV": -3.3}}, "shares_within_0.3_eV_of_the_valence_band_top_percent": {"Pu 5f": 89, "O 2p": 8, "Pu 6d": 1, "the rest": 1}, "shares_within_0.3_eV_of_the_conduction_band_bottom_percent": {"Pu 5f": 21, "Pu 6d": 4, "O 2p": 3, "the rest": 72}, "shares_of_the_highest_filled_state_percent": {"Pu 5f": 84, "O 2p": 13, "Pu 6d": 1, "the rest": 2}, "shares_of_the_lowest_empty_state_percent": {"Pu 5f": 6, "Pu 6d": 2, "O 2p": 2, "the rest": 91}, "other_spins_edge_below_the_valence_band_top_eV": 3.1, "other_spins_edge_above_the_conduction_band_bottom_eV": 0.41, "top_and_bottom_have_opposite_spins": false}, "structure": {"cell": {"a": 6.798, "b": 13.663, "c": 6.195, "beta": 122.97}, "sites": [["Na", "4e", 0, 0.069, 0.25], ["Na", "4e", 0, 0.3059, 0.25], ["Pu", "4e", 0, 0.5573, 0.25], ["Pu", "4e", 0, 0.817, 0.25], ["O", "8f", 0.2298, 0.4376, 0.208], ["O", "8f", 0.2472, 0.1877, 0.2104]], "relaxed_in": "r²SCAN+U (U = 1 eV on Pu)", "starting_structure": "a calculated one from the Open Quantum Materials Database"}, "ground_state": {"method": "r²SCAN+U", "program": "dft", "energy_above_hull_meV_per_atom": 0, "magnetic_order": "ferromagnetic"}, "notes_on_the_results": {"notes": ["The rest of the states lies in shells that aren't named, such as most elements' outer s, or in no orbital, as between the atoms. At the conduction-band bottom it is so large that the named shells are a poor description. Most metals' empty p shells aren't projected on, so their neighbours' counts and shares take in part of that weight.", "The remaining notes are on the crystal's structure and ground state.", "The ground state's moments on plutonium are the spins alone, without the orbital moments that spin–orbit coupling brings. The real moments on plutonium, and their order, may be quite different, or they may vanish.", "The gap depends on the magnetic order: on the k-points of the final runs in r²SCAN+U, an order with opposed spins at +2.2 meV per Pu has a gap about 0.4 eV wider than the given order's.", "An order of the f orbitals shifts atoms by up to 0.03 Å, which is averaged out in the structure that is given.", "The electrons with a U may settle in several states, and this is the lowest that a search found in this cell."]}, "run_times": {"this_property": ["r²SCAN+U single point with density of states (16 atoms, 5×5×5 k-mesh, 11×11×11 k-mesh for the density of states, spin-polarised): 6.6 min on 16 vCPUs (Intel Xeon)."]}}